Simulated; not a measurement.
{"fragment": "AlH2Cl", "formula": "AlH2Cl", "face": "θ-CuAl₂(001)", "about": "Part of a network of reactions for the thermal atomic layer deposition of CuAl2 on itself. The slab was cut from the crystal at rev-vdW-DF2's lattice (a = 6.044, c = 4.870 Å), and is 7.1 Å thick, with its lowest 55% of atoms held and Al outermost. In rev-vdW-DF2 it had the lowest surface energy of 29 endings of 9 low-index faces that aren't polar, each in its smallest cell, at chemical potentials midway between those of the film's equilibria with its two neighbouring solids. In rev-vdW-DF2's tests of this slab with Cl, CO and an adatom, a finer k-mesh than the energies' moved an energy of adsorption by up to 0.07 eV (5.8%), a wider cell (where the site was the same) by 0.02 eV (1.8%), and more held layers by 0.10 eV (8.0%), where the percentages are of those energies' mean size. The film is taken to be this form of the crystal, though it may grow in another, or be amorphous.", "method": "Plane-wave PAW DFT. rev-vdW-DF2 made the structures and vibrations, from starts that learned potentials proposed, and r²SCAN+rVV10, optB88-vdW and RPBE are single points on those structures. optB88-vdW is close kin to rev-vdW-DF2, so their agreement shows little, and RPBE has no dispersion, so it binds large fragments too weakly. A star marks what is adsorbed. Each fragment is alone in its cell on a clean face, where a film that grows is crowded and rough. Energies are electronic, with no zero-point energy unless they say so. The slab is Al64Cu24, with its lowest 48 atoms held, in a cell of 1.46 nm² by 25 Å, with a dipole correction. Its k-mesh is 3×3 for structures and 3×3 for energies, which are extrapolated from a Gaussian smearing of 0.2 eV. Each energy had a search for lower electronic states. rev-vdW-DF2's also tested for a magnet, and the other methods have spin only where it found one. Free molecules and solids were relaxed in rev-vdW-DF2 too, in cells and meshes of their own, and each method has one cutoff for them and the slab. Atoms count as bonded within 1.22 times the sum of their covalent radii plus 0.1 Å, and hollows of different stacking aren't told apart. Wavenumbers are with the slab held still, so by the reduced mass the stretch of a bond to one of its atoms is too low, by up to about half where that atom is much the lighter.", "search": "The learned potential PET-MAD relaxed 40 starts, which were made by docking it at random sites. It then tried 16 changes to the lowest. Another learned potential relaxed 96 more starts. DFT relaxed 5 of the proposed structures.", "known_errors": ["Against 9 binding energies of H, O and small molecules on Ru, Rh and Ir, derived from measurements, the mean absolute error was 0.33 eV (29% of the mean size) in rev-vdW-DF2, 0.49 (43%) in r²SCAN+rVV10, 0.33 (29%) in optB88-vdW and 0.29 (25%) in RPBE. In rev-vdW-DF2, all of them were too strong. RPBE's error is mostly that of NH₃ and two alkanes, which it binds too weakly or not at all. In rev-vdW-DF2, 7 differences between them of over 0.2 eV (0.61 on average) were 25% off, and 100% had the right sign. So rev-vdW-DF2 missed our pass mark (0.2 eV and 25%, with differences under 50% off and 85% right in sign). Trends between faces are barely tested. No measured case had a halogen, a precursor or a large ligand, or was on Mo or a compound.", "In all 26 whole reactions that were checked against tabulated enthalpies (of metal halides, carbonyls and RuO₄), all four methods put the way from the gaseous precursor to the film too far uphill, by a mean 1.6 to 1.9 eV a molecule (47% to 57% of the mean size). Their spread doesn't show this error, and how it's shared among the steps is unknown.", "A random 75 early fragments were searched again, about three times as hard and from another seed. In rev-vdW-DF2 that found a state over 0.1 eV lower (3% of a mean formation energy) in 6 of them, by at most 0.8 eV. The larger ones among them had had about 50 to 65 starts on PET-MAD, where later ones have 112."], "first_starts_that_became_something_else_on_PET-MAD": {"AlHCl* + H*": 1}, "adsorption_energy_eV": {"reaction": "AlH2Cl(g) → AlH2Cl*", "rev-vdW-DF2": -1.77, "r²SCAN+rVV10": -2.08, "optB88-vdW": -1.73, "RPBE": -1.3, "range": "0.78 eV, 45% of their mean size (0.35 eV without RPBE)", "signs": "agree"}, "formation_energy_eV": {"reaction": "Al(solid) + HCl(g) + 0.5 H2(g) → AlH2Cl*", "rev-vdW-DF2": -1.95, "r²SCAN+rVV10": -2.18, "optB88-vdW": -2.13, "RPBE": -1.51, "range": "0.67 eV, 34% of their mean size (0.23 eV without RPBE)", "signs": "agree"}, "desorption": {"about": "Whole, by detailed balance with an ideal gas, assuming that every collision sticks with no barrier, on 15 sites a nm². It may react sooner. The adsorbate's atoms vibrate harmonically on a rigid slab, with imaginary modes and those under 50 cm⁻¹ raised to that, which understates the entropy of what is loosely bound.", "°C": [200, 300, 400], "rev-vdW-DF2_zero_point_change_on_adsorbing_eV": 0.06, "free_energy_of_adsorption_at_10_Pa_eV": {"rev-vdW-DF2": [-0.48, -0.23, 0.03], "r²SCAN+rVV10": [-0.79, -0.54, -0.28], "optB88-vdW": [-0.45, -0.19, 0.06], "RPBE": [-0.02, 0.24, 0.49]}, "log10_rate_constant_per_s": {"rev-vdW-DF2": [-1.1, 2.0, 4.1], "r²SCAN+rVV10": [-4.4, -0.8, 1.8], "optB88-vdW": [-0.8, 2.3, 4.4], "RPBE": [3.8, 6.1, 7.6], "range": [8.2, 6.9, 5.8], "range_without_RPBE": [3.6, 3.1, 2.6]}}, "in_rev-vdW-DF2": {"bonded": "Al to 4 Al and 1 Cu; H to 1 Al (×2)", "bonds_to_the_slab_Å": {"Al1–Cu(s)": [2.48], "Al1–Al(s)": [2.7, 2.74, 2.9, 3.01], "H3–Al(s)": [1.77], "H4–Al(s)": [1.76]}, "own_bonds_Å": {"Al1–Cl2": 2.14, "Al1–H3": 1.73, "Al1–H4": 1.76}, "bader_charge_e": -0.55, "bader_charges_e": {"Al1": 1.94, "Cl2": -0.81, "H3": -0.84, "H4": -0.84}, "work_function_eV": {"clean": 4.06, "with_it": 4.46}, "d_band_centre_of_the_bonded_atoms_when_clean_eV": -3.8, "largest_move_of_a_slab_atom_Å": 0.24, "wavenumbers_cm-1": "43 55 134 180 193 494 518 617 1157 1193 1247 1328", "poses_and_their_eV_above_it_on_the_structures_mesh": [["Al to 4 Al and 1 Cu; H to 1 Al (×2)", 0.0], ["Al to 2 Al; Cl to 1 Al; H to 1 Al", 0.03], ["Al to 3 Al; H to 1 Al (×2)", 0.03], ["Al to 4 Al and 1 Cu; Cl to 1 Al; H to 1 Al (×2)", 0.04], ["Al to 3 Al; Cl to 1 Al; H to 1 Al", 0.07]], "structure_Å": "Al1 0.00 0.00 1.58; Cl2 -0.17 -1.20 3.34; H3 -1.00 1.40 1.74; H4 1.47 0.93 1.80; Cu(s) 0.10 -0.15 -0.90; Al(s) -2.13 -1.14 -0.03; Al(s) -0.92 2.05 0.09; Al(s) 1.11 -2.32 0.01; Al(s) 2.19 0.88 0.20"}, "run_times": ["a search for a fragment's poses with the learned potential PET-MAD (92 atoms): 219 s on 16 vCPUs (AMD EPYC).", "relaxations with a learned potential, and not DFT (92 atoms): 5 s on one shared H100.", "rev-vdW-DF2 relaxation of a slab, 6 runs (88 to 92 atoms): 45 to 156 s each on 16 vCPUs (AMD EPYC).", "rev-vdW-DF2 single point on a slab, with a search for lower electronic states, 4 runs (88 to 92 atoms): 29 to 320 s each on 16 vCPUs (AMD EPYC).", "r²SCAN+rVV10 single point on a slab, with a search for lower electronic states, 2 runs (88 to 92 atoms): 112 to 144 s each on 16 vCPUs (AMD EPYC).", "optB88-vdW single point on a slab, with a search for lower electronic states, 2 runs (88 to 92 atoms): 32 to 60 s each on 16 vCPUs (AMD EPYC).", "RPBE single point on a slab, with a search for lower electronic states, 2 runs (88 to 92 atoms): 34 to 41 s each on 16 vCPUs (AMD EPYC).", "rev-vdW-DF2 force constants of an adsorbate by finite differences in the DFT code (92 atoms): 692 s on 16 vCPUs (AMD EPYC)."]}